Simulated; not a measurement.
{"formula": "La(CN2)F", "space_group": "Cmcm", "property": "Seebeck coefficient against doping and temperature", "of": {"carriers": "electrons"}, "method": {"name": "Boltzmann equation at a constant relaxation time, on r²SCAN's bands with spin–orbit coupling", "program": "The DFT code and BoltzTraP2 26.3.1"}, "notes": ["BoltzTraP2 interpolated the bands from 125 k-points that symmetry leaves distinct, and misses further points near the edges by about 1 meV.", "Each mass is that of one parabolic band with as many electrons and the same conductivity or Seebeck coefficient.", "The values without an axis are for grains of all orientations side by side.", "While one sign of carrier conducts, the coefficient depends on how the relaxation time changes with energy, and not on its length. The second set of values has scattering in proportion to the density of states, which in doped crystals missed measurements by more, nearly always falling short, and sometimes had the wrong sign.", "The highest power factor is sought among the dopings of 10¹⁷ to 10²¹ per cm³ that give the coefficient the carriers' own sign, and leave the Fermi level within 0.5 eV of the gap.", "Doping only moves the Fermi level in the static crystal's bands, which is crude at 10²¹ per cm³. Phonon drag and polarons are left out, and whether the crystal can be so doped or so heated isn't calculated.", "The remaining notes are on the crystal's structure and ground state.", "The gap in r²SCAN is typically 20 to 30% too narrow, by our tests."], "caution": "Some of these results are doubtful; see the notes after them.", "values": {"net_doping_per_cm3": [1e+18, 1e+19, 1e+20, 1e+21], "seebeck_coefficient_microvolt_per_K": {"300 K": [-486, -291, -119, -32], "600 K": [-580, -382, -195, -61], "900 K": [-636, -439, -246, -89]}, "seebeck_coefficient_with_scattering_by_density_of_states_microvolt_per_K": {"300 K": [-432, -240, -79, -2], "600 K": [-521, -325, -140, -8], "900 K": [-573, -376, -184, -24]}, "seebeck_coefficient_by_axis_microvolt_per_K": {"a": {"300 K": [-483, -288, -116, -24], "600 K": [-572, -375, -187, -47], "900 K": [-624, -427, -234, -71]}, "b": {"300 K": [-487, -291, -120, -32], "600 K": [-580, -383, -196, -64], "900 K": [-638, -440, -248, -92]}, "c": {"300 K": [-488, -293, -122, -37], "600 K": [-584, -387, -200, -67], "900 K": [-643, -445, -253, -96]}}, "conductivity_over_relaxation_time_1e18_per_ohm_m_s": {"300 K": [0.029, 0.28, 2.7, 20], "600 K": [0.026, 0.26, 2.5, 18], "900 K": [0.023, 0.23, 2.2, 16]}, "conductivity_over_relaxation_time_by_axis_1e18_per_ohm_m_s": {"a": {"300 K": [0.024, 0.23, 2.2, 13], "600 K": [0.021, 0.21, 1.9, 12], "900 K": [0.017, 0.17, 1.6, 10]}, "b": {"300 K": [0.031, 0.31, 2.9, 21], "600 K": [0.028, 0.28, 2.7, 20], "900 K": [0.025, 0.25, 2.4, 18]}, "c": {"300 K": [0.031, 0.31, 3.0, 24], "600 K": [0.029, 0.29, 2.8, 22], "900 K": [0.026, 0.26, 2.5, 19]}}, "fermi_level_above_the_conduction_band_bottom_eV": {"300 K": [-0.08, -0.02, 0.07, 0.31], "600 K": [-0.22, -0.1, 0.04, 0.29], "900 K": [-0.39, -0.21, -0.01, 0.26]}, "conductivity_mass_in_electron_masses": {"300 K": [0.99, 0.99, 1.0, 1.4], "600 K": [1.1, 1.1, 1.1, 1.5], "900 K": [1.2, 1.2, 1.3, 1.8]}, "seebeck_mass_in_electron_masses": {"300 K": [0.95, 0.95, 0.96, 1.1], "600 K": [0.98, 0.98, 0.99, 1.0], "900 K": [1.0, 1.0, 1.0, 1.0]}, "highest_power_factor_over_relaxation_time_1e10_W_per_m_K2_s": {"300 K": 3.9, "600 K": 10, "900 K": 16}, "doping_at_that_power_factor_per_cm3": {"300 K": 8e+19, "600 K": 2e+20, "900 K": 3e+20}, "seebeck_coefficient_at_that_power_factor_microvolt_per_K": {"300 K": -136, "600 K": -141, "900 K": -158}, "gap_of_these_bands_eV": 3.13}, "structure": {"cell": {"a": 3.877, "b": 8.736, "c": 7.84}, "sites": [["La", "4c", 0, 0.2774, 0.25], ["C", "4a", 0, 0, 0], ["N", "8f", 0, 0.1316, 0.5525], ["F", "4c", 0, 0.5822, 0.25]], "relaxed_in": "r²SCAN", "starting_structure": "a calculated one from the Materials Project"}, "ground_state": {"method": "r²SCAN", "program": "dft", "energy_above_hull_meV_per_atom": 0, "magnetic_order": "none"}, "notes_on_the_results": {"notes": ["The bands have a gap of 3.13 eV, against a gap of 3.12 eV without spin–orbit coupling. r²SCAN puts empty f bands too low and filled ones too high, so these results would be unreliable if the narrow f bands of La lay near a band edge, which this calculation doesn't tell.", "Within 0.3 eV of their bottom, the conduction bands have minima at the zone-boundary point k = (0, 1, 0) (one valley). Here k is in the reciprocal axes of the conventional cell. Valleys with a barrier of under 15 meV between them count as one."], "on_the_method": {"known_error": "In our only tests with gaps over 1 eV in r²SCAN, on three oxides and TiCoSb, whose gaps reach 2.2 eV, it fell short of all 14 measured coefficients, typically by a third."}}, "run_times": {"this_property": ["r²SCAN+SOC single point with band energies, 3 runs (10 atoms, 80 k-points): from 8 s (bands at 23 k-points) to 14 s (bands at 65 k-points) on 16 vCPUs (AMD EPYC), summing to 31 s.", "BoltzTraP2, band interpolation and Boltzmann transport (10 atoms, 14 bands, 125 irreducible k-points): 10 s on 4 vCPUs (Intel Xeon).", "BoltzTraP2, band interpolation and search for valleys (10 atoms, 14 bands, 125 irreducible k-points): 3 s on 4 vCPUs (Intel Xeon).", "Together these used 9.1 vCPU-minutes."]}}